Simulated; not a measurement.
{"formula": "Eu8(CN)(CN2)3I9", "space_group": "P3m1", "property": "electric field gradients and quadrupole couplings", "method": {"name": "r²SCAN+rVV10", "program": "dft", "known_error": "In our tests on 74 crystals, none a known magnet or with a U, 83 quadrupole couplings lay typically 10% from the measured ones, but small ones can be far off, and in four salts with nearly degenerate d orbitals Fe's Mössbauer splittings were mostly 1.6 to 3 times too large."}, "notes": ["The gradients are for atoms at rest. Vzz is the tensor's principal value of largest size. A coupling is the size of eQVzz/h, for the isotope's tabulated quadrupole moment Q (Stone, IAEA, INDC(NDS)-0833, 2021). A site's number counts its element's sites in the structure's order.", "Spin–orbit coupling is left out, which can move the gradients at and beside Eu and I. In our tests it moved some heavy elements' by next to nothing, and Bi's in Bi₂Se₃ by over half.", "We haven't compared a gradient at Eu with measurement, so the known error doesn't cover it.", "The gradients are those of the magnetic state, whose order, uneven filling of the orbitals or slight distortion can give a site a gradient or an asymmetry that the structure's symmetry forbids. Where it makes a site's atoms differ, the largest is given. An NQR line leaves out the hyperfine field of that order, which would split it.", "The remaining notes are on the crystal's structure and ground state.", "r²SCAN can make the volume of a compound of divalent Eu 5% too small.", "r²SCAN puts europium's filled 4f states too high, so the real gap may be much wider than r²SCAN's.", "With spin–orbit coupling a gap in r²SCAN+rVV10 is usually too narrow, so it needn't be nearer the real one than the gap without.", "r²SCAN+rVV10 can choose the wrong magnetic order, or give one to a crystal that really has none."], "caution": "Some of these results are doubtful; see the notes after them.", "structure": {"cell": {"a": 10.502, "c": 7.726}, "sites": [["Eu", "1a", 0, 0, 0], ["Eu", "1b", "1/3", "2/3", 0.3137], ["Eu", "3d", 0.4678, 0.5322, 0.9165], ["Eu", "3d", 0.8693, 0.1307, 0.3998], ["C", "1a", 0, 0, 0.672], ["C", "3d", 0.1677, 0.8323, 0.1464], ["N", "1a", 0, 0, 0.5192], ["N", "3d", 0.1057, 0.8943, 0.2104], ["N", "3d", 0.2299, 0.7701, 0.0843], ["I", "3d", 0.2027, 0.7973, 0.6171], ["I", "3d", 0.5366, 0.4634, 0.3112], ["I", "3d", 0.8161, 0.1839, 0.8553]], "relaxed_in": "r²SCAN+rVV10", "starting_structure": "a calculated one from the Materials Project"}, "values": {"sites": {"Eu1": {"Vzz_1e21_V_per_m2": -24.0, "asymmetry": 0.0, "isotope": "151Eu", "quadrupole_coupling_size_MHz": 523, "highest_NQR_line_MHz": 157}, "Eu2": {"Vzz_1e21_V_per_m2": -8.4, "asymmetry": 0.0, "isotope": "151Eu", "quadrupole_coupling_size_MHz": 183, "highest_NQR_line_MHz": 55.0}, "Eu3": {"Vzz_1e21_V_per_m2": 9.76, "asymmetry": 0.12, "isotope": "151Eu", "quadrupole_coupling_size_MHz": 213, "highest_NQR_line_MHz": 63.7}, "Eu4": {"Vzz_1e21_V_per_m2": -10.1, "asymmetry": 0.94, "isotope": "151Eu", "quadrupole_coupling_size_MHz": 222, "highest_NQR_line_MHz": 59.1}, "C1": {"Vzz_1e21_V_per_m2": -8.41, "asymmetry": 0.0}, "C2": {"Vzz_1e21_V_per_m2": -4.09, "asymmetry": 0.06}, "N1": {"Vzz_1e21_V_per_m2": -6.78, "asymmetry": 0.0, "isotope": "14N", "quadrupole_coupling_size_MHz": 3.35, "highest_NQR_line_MHz": 2.51}, "N2": {"Vzz_1e21_V_per_m2": 1.37, "asymmetry": 0.55, "isotope": "14N", "quadrupole_coupling_size_MHz": 0.677, "highest_NQR_line_MHz": 0.601}, "N3": {"Vzz_1e21_V_per_m2": 1.4, "asymmetry": 0.03, "isotope": "14N", "quadrupole_coupling_size_MHz": 0.69, "highest_NQR_line_MHz": 0.523}, "I1": {"Vzz_1e21_V_per_m2": 9.02, "asymmetry": 0.41, "Vzz_axis": "at 42° to its shortest bond (to Eu)", "isotope": "127I", "quadrupole_coupling_size_MHz": 150, "highest_NQR_line_MHz": 43.7}, "I2": {"Vzz_1e21_V_per_m2": -13.1, "asymmetry": 0.45, "Vzz_axis": "at 87° to its shortest bond (to Eu)", "isotope": "127I", "quadrupole_coupling_size_MHz": 217, "highest_NQR_line_MHz": 62.9}, "I3": {"Vzz_1e21_V_per_m2": -4.8, "asymmetry": 0.43, "Vzz_axis": "towards a neighbouring C", "isotope": "127I", "quadrupole_coupling_size_MHz": 79.8, "highest_NQR_line_MHz": 23.2}}}, "ground_state": {"method": "r²SCAN+rVV10", "program": "dft", "energy_above_hull_meV_per_atom": 4, "magnetic_order": "ferromagnetic"}, "notes_on_the_results": {"notes": ["By Löwdin's projections, I1's p orbital along the axis of Vzz holds 1.73 electrons, and the two across it 1.79 each on average; I2's p orbital along the axis of Vzz holds 1.83 electrons, and the two across it 1.75 each on average; I3's p orbital along the axis of Vzz holds 1.79 electrons, and the two across it 1.77 each on average. These counts move charge from anions to cations, so they compare only between sites with like neighbours, and to about 0.03 electron. In our tests an imbalance of under 0.2 electron followed the gradient poorly.", "Where the asymmetry is near 1, Vzz's sign and axis say little.", "The remaining notes are on the crystal's structure and ground state.", "The ground state's band edges weren't searched for again with spin–orbit coupling, so its gap with that may be too wide."]}, "run_times": {"this_property": ["r²SCAN+rVV10 single point with electric field gradients (28 atoms, 72 k-points, spin-polarised): 2.5 min on 16 vCPUs (AMD EPYC).", "r²SCAN+rVV10 single point (28 atoms, 72 k-points, spin-polarised): 2.8 min on 16 vCPUs (AMD EPYC).", "Together these used 85 vCPU-minutes."]}}